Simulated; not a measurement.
{"material": "amorphous SiO₂/largely crystalline HfO₂ with an oxide layer of 75% Nb and 25% Sr", "family": "dipole layers between amorphous silica and largely crystalline hafnia", "design": {"dopant": "Sr", "codopant": "Nb", "share": 75}, "added_cations_1e14_per_cm2": {"Nb": 5.44, "Sr": 1.81}, "method": "Learned potentials made this structure. NEP89 quenched the two films, and PET-MAD relaxed them, and then, with every mass set to 25 u, melted the middle of the stack at 5000 K, held it at 3200 K for 4.5 ps, cooled it to 1400 K in 9 ps and then to 100 K, and relaxed it. r²SCAN at 500 eV (PAW, Γ point, dipole correction) then relaxed it for up to 12 steps, towards 0.12 eV/Å. Atoms tagged 0 stayed where the potentials put them, and those tagged 2 moved as one body. The undoped stacks' and crystalline oxides' values were calculated beforehand in the DFT code, with the same PAW files. A threshold shift is the vacuum step of a blank, which is the same stack with a layer of HfO₂, less this stack's.", "check_against_measurements": "This method missed its check: for six elements, differences between mean shifts were 0.32 V off, where 0.25 was allowed and predicting no change gives 0.44. That supports a large change's direction, and not its size. The other quantities are unchecked. No measured shift was compared for Nb. Measured with Sr alone, in other stacks: the most negative of five caps of unknown dose (Kirsch et al., Applied Physics Letters, 2008), whose shifts were 0.25 to 0.6 V in size (Sivasubramani et al., VLSI Symposium 2007).", "limits": "There is no silicon channel, gate metal or fixed charge, and the layer was put at the interface by hand. The potentials have no explicit long-range electrostatics. PET-MAD's energies favour large dipoles more than r²SCAN's do, so it probably exaggerates differences between layers. The slab's free faces can set its gap. The melt's height is fixed by an assumed volume for each oxide, which the added thickness mostly repeats.", "note": "This is one small glass. Its step scatters from glass to glass by 0.6 to 1.2 V, depending on the layer, so only the mean of many is a prediction. A state's shares are as the DFT code divides it among the atoms, and another division would give other shares.", "zero_of_the_shifts": "The blank only adds HfO₂ to HfO₂, which should shift nothing, yet its vacuum step lies 0.26 ± 0.05 V from that of the stack with no layer, for an unknown cause. So the zero of these shifts is unsure by about that much, and those from the blank were mostly more negative than the measured ones.", "threshold_shift_of_all_cells_V": {"mean": -0.516, "standard_error": 0.071, "cells": 128, "mean_from_the_stack_with_no_layer": -0.252}, "r2SCAN": {"vacuum_step_hafnia_less_silica_eV": -1.024, "slab_gap_eV": 3.289, "highest_filled_state_shares": {"Si": 0.02, "O": 0.95, "Hf": 0.01, "Nb": 0.02, "Sr": 0.0}, "lowest_empty_state_shares": {"Si": 0.0, "O": 0.3, "Hf": 0.04, "Nb": 0.65, "Sr": 0.0}, "threshold_shift_V": -0.842, "largest_force_left_eV_per_angstrom": 0.318, "dopants": {"Nb": {"effective_coordination_number": 5.12, "oxygen_bond_angstrom": 1.952, "share_of_its_oxygens_on_Si": 0.22, "share_of_its_oxygens_on_Hf": 0.59}, "Sr": {"effective_coordination_number": 6.33, "oxygen_bond_angstrom": 2.566, "share_of_its_oxygens_on_Si": 0.54, "share_of_its_oxygens_on_Hf": 0.31}}, "Si_O_Si_bridges": 44, "oxygens_on_one_Si": 8, "O_O_bonds": 0}, "structure_from_the_learned_potentials": {"cell_angstrom": [10.5, 10.5, 30.0], "elements": "Si O O O O Si O Si O O O O O O O O Si O O O O Si Si O Si Si Si Si O O O O O O O O O Si O O O Si Si O O O Si O Si Si Si Si O O Si O O O O O O O Si Si O O Si Si O Si O O O O O O O Hf O O O O O O Hf Hf Hf Hf Hf Hf Hf O O Hf Hf Hf Hf Hf Hf Hf Hf Hf Hf O O O O O Hf O O O Hf O O Hf O O O O O O O O O O O O O Hf O O Hf O O O O O Hf O O O O O O Nb O Nb Nb Nb O O O Sr O O O O Nb O O O Nb O O O Sr O O", "tags": "0000011001100101111111111000100010000001101111100111010010010100111111102211121211121211122221211111122122122111212211122212221222112222111221121111111111111111111111111", "positions_angstrom": [[9.438, 1.567, 7.612], [3.667, 6.087, 7.771], [10.252, 8.343, 5.992], [7.912, 2.169, 7.765], [0.241, 3.894, 8.893], [1.14, 7.876, 11.995], [10.398, 9.983, 14.977], [0.986, 3.529, 7.52], [6.335, 0.138, 7.526], [6.993, 5.365, 11.784], [4.278, 10.433, 10.914], [3.45, 8.221, 9.295], [4.907, 9.695, 5.635], [1.139, 1.883, 11.075], [9.073, 8.654, 8.491], [2.844, 3.195, 12.534], [4.459, 3.288, 12.348], [7.008, 0.113, 11.177], [9.778, 4.96, 11.466], [2.529, 0.712, 13.018], [2.419, 8.897, 12.027], [5.439, 5.78, 11.322], [8.364, 9.768, 11.525], [1.807, 6.46, 12.368], [9.68, 4.722, 9.808], [6.342, 1.71, 7.882], [2.511, 9.424, 8.705], [1.383, 8.343, 6.195], [8.489, 8.07, 15.075], [2.467, 2.821, 7.642], [5.47, 8.047, 7.575], [5.261, 2.635, 7.066], [8.381, 9.757, 13.156], [9.355, 0.16, 6.831], [1.267, 4.969, 6.846], [10.402, 2.577, 6.756], [9.43, 6.233, 9.232], [3.481, 10.419, 6.046], [10.253, 1.352, 9.006], [1.665, 10.255, 9.773], [5.344, 6.528, 9.851], [2.72, 5.62, 6.525], [9.452, 2.8, 14.039], [8.288, 3.832, 10.055], [5.808, 1.694, 9.423], [4.642, 6.499, 12.548], [1.704, 2.035, 12.576], [7.583, 8.795, 6.246], [6.082, 9.27, 6.711], [5.604, 0.865, 10.776], [3.527, 10.043, 12.366], [9.473, 7.749, 9.785], [2.229, 6.995, 5.761], [9.759, 10.483, 11.092], [9.071, 9.065, 6.902], [2.196, 9.582, 5.476], [1.481, 5.609, 14.878], [1.453, 8.596, 7.801], [3.56, 4.339, 5.858], [8.354, 8.283, 10.871], [3.37, 10.364, 7.687], [0.418, 7.9, 10.526], [4.518, 7.212, 8.584], [3.714, 2.834, 6.545], [3.049, 7.972, 14.673], [0.396, 2.276, 13.47], [9.477, 8.936, 14.134], [8.242, 4.318, 11.653], [2.161, 5.003, 17.426], [0.451, 0.695, 10.256], [5.339, 1.958, 11.963], [3.457, 1.497, 5.615], [0.399, 9.974, 22.497], [3.904, 2.2, 22.705], [3.862, 2.728, 19.08], [8.809, 1.632, 15.009], [2.116, 2.784, 20.948], [7.402, 0.728, 24.086], [4.037, 5.364, 19.067], [7.398, 9.974, 22.499], [1.975, 5.747, 20.371], [5.753, 8.351, 20.862], [7.252, 0.027, 19.18], [5.65, 7.135, 24.517], [7.485, 6.771, 20.395], [3.902, 0.726, 24.085], [9.044, 4.195, 18.955], [7.33, 1.601, 20.53], [7.316, 8.203, 16.714], [2.15, 8.565, 22.982], [9.151, 3.318, 23.001], [9.149, 4.692, 24.471], [2.152, 1.878, 24.521], [2.314, 4.118, 19.219], [5.651, 8.565, 22.981], [9.052, 9.658, 19.223], [0.253, 1.733, 20.372], [5.737, 4.127, 19.232], [4.113, 6.291, 17.164], [4.02, 6.83, 20.521], [3.594, 1.298, 20.443], [7.4, 5.984, 24.096], [3.9, 5.985, 24.096], [10.088, 0.829, 18.519], [9.15, 7.134, 24.517], [5.649, 9.939, 24.449], [0.323, 8.414, 18.995], [2.148, 4.692, 24.47], [5.652, 3.317, 23.002], [9.109, 8.23, 20.891], [2.714, 7.961, 17.549], [1.787, 0.386, 20.025], [0.4, 5.984, 24.095], [5.877, 6.905, 16.517], [3.899, 4.725, 22.516], [0.401, 0.728, 24.085], [5.793, 3.033, 20.923], [0.352, 2.346, 16.437], [9.138, 0.53, 20.771], [0.4, 4.726, 22.515], [5.65, 4.693, 24.47], [7.401, 4.726, 22.515], [7.326, 5.366, 18.884], [0.401, 2.203, 22.706], [9.153, 9.937, 24.45], [2.149, 7.134, 24.515], [7.594, 8.032, 18.762], [3.901, 7.448, 22.7], [0.4, 7.448, 22.698], [9.151, 8.564, 22.982], [9.415, 5.807, 20.184], [9.067, 3.049, 20.836], [2.152, 3.317, 23.002], [9.152, 1.877, 24.523], [7.4, 7.448, 22.699], [7.403, 2.202, 22.707], [4.724, 7.696, 18.83], [5.749, 5.779, 20.76], [0.47, 7.083, 20.563], [5.654, 1.877, 24.524], [2.152, 9.939, 24.45], [0.454, 3.299, 19.083], [3.808, 10.22, 18.857], [3.896, 9.973, 22.497], [9.946, 4.923, 17.316], [1.989, 9.34, 18.52], [5.002, 1.67, 15.732], [3.094, 6.444, 13.83], [4.363, 3.392, 15.623], [10.095, 0.686, 16.468], [5.104, 3.589, 13.801], [4.711, 4.327, 11.15], [8.332, 3.131, 12.812], [6.575, 1.033, 13.964], [5.448, 0.54, 20.527], [5.125, 4.251, 17.17], [2.566, 3.159, 15.611], [5.862, 9.523, 17.178], [5.591, 9.482, 19.132], [4.677, 9.917, 13.464], [8.762, 9.8, 17.12], [1.463, 10.329, 17.067], [0.777, 4.375, 16.033], [10.48, 8.206, 13.095], [2.297, 8.212, 20.78], [9.748, 4.158, 14.801], [3.637, 10.128, 15.67], [7.403, 2.822, 18.873], [3.989, 5.484, 15.257]]}, "structure_after_r2SCAN": {"cell_angstrom": [10.5, 10.5, 30.0], "elements": "Si O O O O Si O Si O O O O O O O O Si O O O O Si Si O Si Si Si Si O O O O O O O O O Si O O O Si Si O O O Si O Si Si Si Si O O Si O O O O O O O Si Si O O Si Si O Si O O O O O O O Hf O O O O O O Hf Hf Hf Hf Hf Hf Hf O O Hf Hf Hf Hf Hf Hf Hf Hf Hf Hf O O O O O Hf O O O Hf O O Hf O O O O O O O O O O O O O Hf O O Hf O O O O O Hf O O O O O O Nb O Nb Nb Nb O O O Sr O O O O Nb O O O Nb O O O Sr O O", "tags": "0000011001100101111111111000100010000001101111100111010010010100111111102211121211121211122221211111122122122111212211122212221222112222111221121111111111111111111111111", "positions_angstrom": [[9.438, 1.567, 7.612], [3.667, 6.087, 7.771], [10.252, 8.343, 5.992], [7.912, 2.169, 7.765], [0.241, 3.894, 8.893], [1.253, 7.877, 11.919], [10.638, 10.174, 14.788], [0.986, 3.529, 7.52], [6.335, 0.138, 7.526], [7.098, 5.492, 11.769], [4.375, 10.407, 10.894], [3.45, 8.221, 9.295], [4.907, 9.695, 5.635], [1.206, 1.977, 10.992], [9.073, 8.654, 8.491], [3.011, 3.231, 12.462], [4.622, 3.32, 12.307], [7.107, 0.117, 11.142], [9.849, 5.004, 11.442], [2.576, 0.754, 12.877], [2.588, 8.837, 12.146], [5.543, 5.839, 11.277], [8.462, 9.793, 11.527], [1.944, 6.463, 12.211], [9.705, 4.734, 9.802], [6.342, 1.71, 7.882], [2.511, 9.424, 8.705], [1.383, 8.343, 6.195], [8.818, 8.199, 15.109], [2.467, 2.821, 7.642], [5.47, 8.047, 7.575], [5.261, 2.635, 7.066], [8.5, 9.806, 13.154], [9.355, 0.16, 6.831], [1.267, 4.969, 6.846], [10.402, 2.577, 6.756], [9.43, 6.233, 9.232], [3.481, 10.419, 6.046], [10.253, 1.352, 9.006], [1.715, 10.271, 9.802], [5.408, 6.556, 9.802], [2.72, 5.62, 6.525], [9.618, 2.992, 13.961], [8.309, 3.871, 10.071], [5.833, 1.697, 9.419], [4.734, 6.605, 12.452], [1.827, 2.127, 12.474], [7.583, 8.795, 6.246], [6.082, 9.27, 6.711], [5.69, 0.851, 10.766], [3.628, 10.089, 12.357], [9.529, 7.756, 9.771], [2.229, 6.995, 5.761], [9.853, 10.524, 11.117], [9.071, 9.065, 6.902], [2.196, 9.582, 5.476], [1.696, 5.676, 14.606], [1.453, 8.596, 7.801], [3.56, 4.339, 5.858], [8.458, 8.297, 10.896], [3.37, 10.364, 7.687], [0.505, 7.929, 10.461], [4.518, 7.212, 8.584], [3.714, 2.834, 6.545], [3.314, 7.904, 15.037], [0.556, 2.455, 13.392], [9.695, 9.058, 14.076], [8.305, 4.406, 11.651], [2.32, 5.467, 17.165], [0.508, 0.746, 10.246], [5.446, 1.954, 11.932], [3.457, 1.497, 5.615], [0.646, 10.526, 22.262], [4.15, 2.752, 22.47], [4.1, 3.274, 18.83], [9.015, 1.802, 14.914], [2.375, 3.35, 20.714], [7.649, 1.28, 23.85], [4.243, 5.934, 18.75], [7.645, 10.526, 22.263], [2.219, 6.282, 20.133], [6.015, 8.888, 20.639], [7.519, 0.581, 18.922], [5.897, 7.687, 24.281], [7.697, 7.269, 20.235], [4.148, 1.278, 23.849], [9.264, 4.703, 18.769], [7.566, 2.125, 20.298], [7.514, 8.473, 16.603], [2.397, 9.117, 22.746], [9.398, 3.87, 22.766], [9.396, 5.244, 24.235], [2.399, 2.43, 24.286], [2.551, 4.652, 18.982], [5.898, 9.117, 22.746], [9.275, 10.134, 19.068], [0.528, 2.23, 20.155], [5.947, 4.681, 18.986], [4.19, 6.742, 16.731], [4.243, 7.4, 20.204], [3.913, 1.884, 20.24], [7.647, 6.536, 23.86], [4.147, 6.537, 23.86], [10.519, 1.119, 18.359], [9.397, 7.686, 24.281], [5.896, 10.491, 24.213], [0.524, 8.884, 18.816], [2.395, 5.244, 24.235], [5.899, 3.869, 22.767], [9.337, 8.744, 20.695], [2.92, 8.424, 17.632], [2.124, 0.926, 19.909], [0.647, 6.536, 23.859], [6.012, 7.321, 16.238], [4.146, 5.277, 22.281], [0.648, 1.28, 23.849], [5.983, 3.547, 20.68], [0.499, 2.673, 16.282], [9.376, 1.074, 20.551], [0.646, 5.278, 22.28], [5.897, 5.245, 24.234], [7.648, 5.279, 22.28], [7.563, 5.9, 18.677], [0.648, 2.755, 22.47], [9.4, 10.489, 24.214], [2.396, 7.686, 24.279], [7.839, 8.521, 18.616], [4.148, 8.0, 22.464], [0.646, 8.0, 22.462], [9.398, 9.116, 22.746], [9.65, 6.322, 19.977], [9.333, 3.577, 20.611], [2.399, 3.869, 22.766], [9.398, 2.429, 24.288], [7.647, 8.0, 22.463], [7.65, 2.754, 22.472], [5.07, 8.25, 18.575], [5.931, 6.308, 20.515], [0.701, 7.568, 20.364], [5.9, 2.429, 24.288], [2.399, 10.492, 24.214], [0.696, 3.768, 18.842], [4.081, 10.763, 18.605], [4.143, 10.525, 22.261], [10.131, 5.341, 17.088], [2.173, 9.88, 18.44], [5.21, 1.862, 15.717], [3.2, 6.596, 13.742], [4.592, 3.59, 15.589], [10.382, 0.903, 16.274], [5.315, 3.614, 13.727], [4.885, 4.359, 11.112], [8.414, 3.228, 12.798], [6.765, 1.214, 13.974], [5.725, 1.048, 20.325], [5.394, 4.655, 16.961], [2.798, 3.399, 15.65], [6.212, 9.954, 16.94], [5.846, 10.011, 18.893], [4.773, 10.011, 13.459], [9.036, 10.186, 16.94], [1.765, 10.695, 16.807], [0.926, 4.584, 15.906], [10.628, 8.242, 13.036], [2.524, 8.766, 20.549], [9.885, 4.397, 14.65], [3.957, 10.248, 15.701], [7.637, 3.353, 18.662], [4.225, 5.574, 14.969]]}, "run_times": ["melt and quench of 2 cells with the learned potential PET-MAD, 64 runs (169 atoms): 2,205 to 4,944 s each on 4 vCPUs (AMD EPYC, Intel Xeon).", "r²SCAN relaxation, 128 runs (169 atoms): 111 to 1,099 s each on 16 vCPUs (AMD EPYC, Intel Xeon).", "HSE06 single point, 4 runs (169 atoms): 455 to 618 s each on 16 vCPUs (AMD EPYC)."]}